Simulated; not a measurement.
{"material": "amorphous SiO₂/largely crystalline HfO₂ with an oxide layer of 75% Ta and 25% Ga", "family": "dipole layers between amorphous silica and largely crystalline hafnia", "design": {"dopant": "Ga", "codopant": "Ta", "share": 75}, "added_cations_1e14_per_cm2": {"Ga": 1.81, "Ta": 5.44}, "method": "Learned potentials made this structure. NEP89 quenched the two films, and PET-MAD relaxed them, and then, with every mass set to 25 u, melted the middle of the stack at 5000 K, held it at 3200 K for 4.5 ps, cooled it to 1400 K in 9 ps and then to 100 K, and relaxed it. r²SCAN at 500 eV (PAW, Γ point, dipole correction) then relaxed it for up to 12 steps, towards 0.12 eV/Å. Atoms tagged 0 stayed where the potentials put them, and those tagged 2 moved as one body. The undoped stacks' and crystalline oxides' values were calculated beforehand in the DFT code, with the same PAW files. A threshold shift is the vacuum step of a blank, which is the same stack with a layer of HfO₂, less this stack's.", "check_against_measurements": "This method missed its check: for six elements, differences between mean shifts were 0.32 V off, where 0.25 was allowed and predicting no change gives 0.44. That supports a large change's direction, and not its size. The other quantities are unchecked. No measured shift was compared for Ga.", "limits": "There is no silicon channel, gate metal or fixed charge, and the layer was put at the interface by hand. The potentials have no explicit long-range electrostatics. PET-MAD's energies favour large dipoles more than r²SCAN's do, so it probably exaggerates differences between layers. The slab's free faces can set its gap. The melt's height is fixed by an assumed volume for each oxide, which the added thickness mostly repeats.", "note": "This is one small glass. Its step scatters from glass to glass by 0.6 to 1.2 V, depending on the layer, so only the mean of many is a prediction. A state's shares are as the DFT code divides it among the atoms, and another division would give other shares.", "zero_of_the_shifts": "The blank only adds HfO₂ to HfO₂, which should shift nothing, yet its vacuum step lies 0.26 ± 0.05 V from that of the stack with no layer, for an unknown cause. So the zero of these shifts is unsure by about that much, and those from the blank were mostly more negative than the measured ones. This layer's mean shift is negative from the blank and positive from the stack with no layer, so the calculation doesn't show which way it moves a threshold.", "threshold_shift_of_all_cells_V": {"mean": -0.124, "standard_error": 0.075, "cells": 127, "mean_from_the_stack_with_no_layer": 0.145}, "r2SCAN": {"vacuum_step_hafnia_less_silica_eV": -1.56, "slab_gap_eV": 4.056, "highest_filled_state_shares": {"O": 0.96, "Si": 0.01, "Hf": 0.0, "Ta": 0.02, "Ga": 0.0}, "lowest_empty_state_shares": {"O": 0.34, "Si": 0.01, "Hf": 0.02, "Ta": 0.62, "Ga": 0.01}, "threshold_shift_V": 0.584, "largest_force_left_eV_per_angstrom": 0.104, "dopants": {"Ga": {"effective_coordination_number": 4.21, "oxygen_bond_angstrom": 1.893, "share_of_its_oxygens_on_Si": 0.25, "share_of_its_oxygens_on_Hf": 0.62}, "Ta": {"effective_coordination_number": 4.75, "oxygen_bond_angstrom": 1.903, "share_of_its_oxygens_on_Si": 0.32, "share_of_its_oxygens_on_Hf": 0.27}}, "Si_O_Si_bridges": 44, "oxygens_on_one_Si": 8, "O_O_bonds": 0}, "structure_from_the_learned_potentials": {"cell_angstrom": [10.5, 10.5, 30.0], "elements": "O O O O O O Si O Si Si Si O O O O O Si Si Si O O O O O O Si Si Si O O O Si O O O O Si O O O O Si O O O O Si Si O O Si Si O O Si O O O O O Si Si Si Si O O O Si O O O Si O O Hf O O Hf O Hf O O O Hf O Hf O O O O Hf O Hf Hf Hf Hf O O O O O O Hf O O O Hf O Hf O O O O Hf O O Hf Hf O O O Hf O O Hf O Hf O O O Hf Hf O O O Hf Hf O O O O Hf O O O O O Ta O O O Ta O O O Ta Ta O O Ga Ga O Ta O O O Ta O O O", "tags": "10111001101101000101001001100010000101111001000010001111001111100101010121112212222122111221211121121122211112112222121221122112211122122111222111111111111111111111111111", "positions_angstrom": [[7.752, 2.478, 10.14], [5.072, 6.774, 6.699], [5.81, 4.161, 9.893], [7.812, 4.365, 11.792], [9.388, 9.04, 11.766], [7.881, 7.636, 6.362], [1.552, 8.604, 6.704], [6.676, 8.54, 11.206], [4.517, 5.169, 9.892], [4.148, 9.952, 6.537], [8.762, 0.831, 13.411], [5.116, 6.624, 10.312], [2.979, 3.093, 6.606], [2.651, 2.257, 12.202], [3.766, 5.393, 8.429], [9.77, 1.144, 8.794], [4.413, 2.364, 6.838], [7.858, 9.61, 11.42], [8.202, 1.289, 9.198], [3.566, 4.548, 11.043], [1.189, 4.68, 8.188], [5.832, 3.13, 6.53], [1.597, 10.272, 12.307], [2.469, 7.542, 7.569], [9.342, 5.638, 5.641], [0.896, 6.026, 11.817], [2.909, 0.679, 11.983], [9.357, 4.074, 6.088], [6.7, 7.83, 8.554], [0.802, 9.751, 7.568], [1.108, 6.445, 10.239], [0.252, 5.694, 9.049], [4.373, 0.968, 5.99], [9.897, 6.681, 8.049], [2.63, 5.498, 6.106], [7.833, 6.48, 10.351], [3.447, 0.871, 8.991], [8.217, 2.201, 13.976], [0.562, 9.879, 10.122], [6.027, 2.696, 12.243], [9.795, 6.117, 12.146], [7.42, 2.819, 6.81], [1.883, 1.278, 8.808], [2.709, 6.315, 15.367], [0.444, 3.66, 6.0], [4.423, 2.023, 8.426], [1.805, 4.212, 6.731], [0.62, 0.262, 8.807], [9.485, 0.0, 14.635], [3.784, 10.035, 8.13], [9.432, 7.019, 6.509], [6.34, 7.835, 6.976], [3.953, 0.115, 13.082], [9.706, 4.789, 9.911], [6.533, 7.371, 10.093], [1.795, 6.967, 12.796], [8.34, 2.939, 5.402], [7.462, 1.465, 7.743], [3.575, 2.981, 18.977], [3.634, 0.499, 10.55], [2.777, 3.869, 12.305], [8.783, 5.432, 11.079], [1.681, 7.174, 14.412], [3.541, 6.37, 7.154], [8.438, 3.956, 7.486], [7.856, 10.429, 10.014], [2.795, 9.296, 5.832], [6.747, 3.396, 10.987], [5.598, 9.187, 6.412], [9.865, 0.989, 12.199], [0.24, 7.899, 5.965], [0.12, 10.138, 11.646], [7.789, 3.122, 22.58], [0.874, 3.124, 18.922], [2.379, 6.573, 20.482], [8.882, 3.172, 19.033], [7.788, 10.123, 22.581], [3.95, 1.368, 23.077], [5.712, 4.971, 13.48], [1.285, 6.617, 24.172], [7.832, 1.37, 24.538], [10.317, 6.619, 22.779], [10.316, 3.119, 22.781], [7.494, 3.193, 20.41], [2.58, 4.868, 24.549], [1.285, 3.117, 24.173], [1.183, 8.256, 20.571], [6.419, 8.252, 20.425], [8.915, 1.286, 20.834], [7.832, 4.87, 24.536], [6.54, 3.117, 24.167], [3.673, 8.455, 20.914], [9.202, 4.868, 23.065], [2.228, 3.139, 20.494], [10.189, 4.813, 19.119], [7.532, 10.098, 20.382], [0.139, 1.368, 24.593], [8.912, 4.888, 20.915], [8.862, 9.943, 18.776], [5.393, 1.367, 24.598], [0.19, 8.951, 16.966], [6.078, 3.02, 18.872], [1.286, 10.117, 24.173], [0.138, 4.869, 24.595], [2.539, 6.621, 22.591], [6.451, 5.136, 20.116], [7.708, 6.681, 20.492], [8.163, 7.234, 15.892], [4.938, 1.386, 19.421], [10.315, 10.117, 22.782], [9.822, 1.328, 17.167], [3.667, 1.397, 21.009], [5.063, 10.118, 22.786], [6.539, 6.616, 24.166], [2.58, 1.371, 24.55], [5.392, 8.366, 24.598], [4.727, 8.606, 19.129], [9.202, 1.368, 23.065], [1.135, 1.434, 20.803], [2.537, 3.122, 22.59], [7.79, 6.621, 22.58], [4.76, 4.625, 18.987], [3.934, 6.595, 19.16], [2.58, 8.37, 24.547], [3.952, 8.367, 23.076], [8.982, 8.46, 20.896], [10.28, 8.421, 19.145], [5.392, 4.867, 24.598], [7.832, 8.369, 24.535], [3.188, 8.343, 17.458], [2.232, 10.186, 20.521], [10.208, 1.463, 19.234], [0.138, 8.366, 24.595], [5.063, 3.117, 22.786], [3.705, 4.769, 20.871], [6.539, 10.116, 24.167], [9.203, 8.367, 23.065], [1.297, 6.451, 18.533], [6.055, 10.235, 18.912], [6.426, 1.389, 20.791], [5.064, 6.617, 22.784], [3.95, 4.867, 23.077], [2.537, 10.124, 22.591], [1.135, 4.951, 20.646], [3.579, 10.329, 19.032], [0.222, 6.518, 14.773], [3.31, 4.235, 13.794], [9.315, 10.225, 16.503], [4.057, 5.152, 17.089], [5.437, 6.885, 15.156], [6.024, 7.602, 17.823], [4.373, 0.425, 14.855], [5.579, 1.785, 14.714], [0.86, 10.226, 19.033], [5.752, 3.955, 15.691], [4.527, 5.204, 14.995], [6.656, 3.383, 14.022], [7.521, 10.477, 12.756], [2.891, 0.511, 16.01], [2.802, 6.529, 17.353], [2.066, 9.396, 16.465], [7.519, 9.749, 16.438], [6.468, 8.106, 16.155], [9.83, 4.913, 17.06], [8.168, 4.598, 14.626], [9.095, 6.698, 18.998], [9.23, 5.737, 15.564], [1.854, 8.707, 14.788], [1.288, 4.485, 12.131], [5.223, 9.438, 15.458]]}, "structure_after_r2SCAN": {"cell_angstrom": [10.5, 10.5, 30.0], "elements": "O O O O O O Si O Si Si Si O O O O O Si Si Si O O O O O O Si Si Si O O O Si O O O O Si O O O O Si O O O O Si Si O O Si Si O O Si O O O O O Si Si Si Si O O O Si O O O Si O O Hf O O Hf O Hf O O O Hf O Hf O O O O Hf O Hf Hf Hf Hf O O O O O O Hf O O O Hf O Hf O O O O Hf O O Hf Hf O O O Hf O O Hf O Hf O O O Hf Hf O O O Hf Hf O O O O Hf O O O O O Ta O O O Ta O O O Ta Ta O O Ga Ga O Ta O O O Ta O O O", "tags": "10111001101101000101001001100010000101111001000010001111001111100101010121112212222122111221211121121122211112112222121221122112211122122111222111111111111111111111111111", "positions_angstrom": [[7.7, 2.467, 10.139], [5.072, 6.774, 6.699], [5.809, 4.217, 9.852], [7.812, 4.387, 11.772], [9.405, 9.134, 11.833], [7.881, 7.636, 6.362], [1.552, 8.604, 6.704], [6.718, 8.556, 11.236], [4.522, 5.227, 9.886], [4.148, 9.952, 6.537], [8.755, 1.051, 13.29], [5.111, 6.684, 10.309], [2.979, 3.093, 6.606], [2.618, 2.409, 12.175], [3.766, 5.393, 8.429], [9.77, 1.144, 8.794], [4.413, 2.364, 6.838], [7.871, 9.665, 11.441], [8.202, 1.289, 9.198], [3.555, 4.648, 11.033], [1.189, 4.68, 8.188], [5.832, 3.13, 6.53], [1.576, 10.451, 12.297], [2.469, 7.542, 7.569], [9.342, 5.638, 5.641], [0.883, 6.18, 11.791], [2.897, 0.834, 11.972], [9.357, 4.074, 6.088], [6.7, 7.83, 8.554], [0.802, 9.751, 7.568], [1.095, 6.499, 10.197], [0.252, 5.694, 9.049], [4.373, 0.968, 5.99], [9.897, 6.681, 8.049], [2.63, 5.498, 6.106], [7.816, 6.477, 10.323], [3.447, 0.871, 8.991], [8.205, 2.444, 13.783], [0.56, 9.881, 10.126], [5.938, 2.852, 12.224], [9.773, 6.217, 12.109], [7.42, 2.819, 6.81], [1.883, 1.278, 8.808], [2.755, 6.662, 15.216], [0.444, 3.66, 6.0], [4.423, 2.023, 8.426], [1.805, 4.212, 6.731], [0.62, 0.262, 8.807], [9.539, 0.34, 14.544], [3.784, 10.035, 8.13], [9.432, 7.019, 6.509], [6.34, 7.835, 6.976], [3.981, 0.331, 13.055], [9.717, 4.792, 9.925], [6.541, 7.406, 10.102], [1.768, 7.229, 12.669], [8.34, 2.939, 5.402], [7.462, 1.465, 7.743], [3.622, 3.492, 18.842], [3.63, 0.57, 10.557], [2.774, 4.015, 12.314], [8.784, 5.464, 11.066], [1.68, 7.485, 14.282], [3.541, 6.37, 7.154], [8.438, 3.956, 7.486], [7.863, 10.424, 10.001], [2.795, 9.296, 5.832], [6.722, 3.442, 10.954], [5.598, 9.187, 6.412], [9.823, 1.126, 12.035], [0.24, 7.899, 5.965], [0.114, 10.245, 11.628], [7.824, 3.644, 22.437], [0.924, 3.646, 18.771], [2.421, 7.08, 20.344], [8.924, 3.687, 18.911], [7.823, 10.645, 22.438], [3.985, 1.891, 22.934], [5.725, 5.231, 13.354], [1.32, 7.14, 24.029], [7.868, 1.893, 24.394], [10.352, 7.142, 22.635], [10.351, 3.641, 22.637], [7.535, 3.704, 20.275], [2.615, 5.39, 24.405], [1.32, 3.64, 24.03], [1.228, 8.758, 20.426], [6.453, 8.761, 20.278], [8.958, 1.779, 20.662], [7.867, 5.392, 24.392], [6.575, 3.639, 24.024], [3.716, 8.972, 20.762], [9.237, 5.391, 22.922], [2.272, 3.648, 20.351], [10.235, 5.331, 19.007], [7.57, 10.605, 20.232], [0.174, 1.89, 24.45], [8.951, 5.406, 20.783], [8.854, 10.379, 18.593], [5.428, 1.889, 24.455], [0.198, 9.383, 16.856], [6.13, 3.529, 18.752], [1.321, 10.639, 24.03], [0.173, 5.391, 24.451], [2.574, 7.144, 22.448], [6.502, 5.646, 19.993], [7.742, 7.197, 20.354], [8.192, 7.52, 15.792], [4.983, 1.892, 19.286], [10.35, 10.64, 22.639], [9.788, 1.785, 17.022], [3.705, 1.905, 20.864], [5.098, 10.64, 22.642], [6.574, 7.139, 24.023], [2.615, 1.893, 24.406], [5.427, 8.889, 24.455], [4.769, 9.1, 18.978], [9.238, 1.89, 22.922], [1.176, 1.951, 20.64], [2.572, 3.645, 22.447], [7.825, 7.144, 22.437], [4.815, 5.128, 18.875], [3.973, 7.089, 19.032], [2.615, 8.892, 24.404], [3.987, 8.89, 22.932], [9.017, 8.977, 20.758], [10.315, 8.911, 19.014], [5.427, 5.39, 24.455], [7.867, 8.892, 24.392], [3.176, 8.784, 17.335], [2.266, 10.694, 20.367], [10.255, 2.0, 19.062], [0.173, 8.889, 24.452], [5.098, 3.64, 22.642], [3.75, 5.278, 20.74], [6.574, 10.639, 24.024], [9.238, 8.89, 22.922], [1.341, 6.91, 18.399], [6.098, 10.74, 18.768], [6.463, 1.893, 20.658], [5.099, 7.139, 22.64], [3.985, 5.39, 22.934], [2.572, 10.646, 22.448], [1.178, 5.459, 20.534], [3.617, 10.828, 18.88], [0.243, 6.807, 14.647], [3.349, 4.398, 13.781], [9.304, 10.642, 16.42], [4.122, 5.609, 16.974], [5.494, 7.197, 15.002], [6.057, 8.01, 17.705], [4.397, 0.742, 14.804], [5.661, 2.056, 14.739], [0.868, 10.731, 18.903], [5.752, 4.273, 15.605], [4.558, 5.517, 14.876], [6.668, 3.65, 13.938], [7.524, 10.608, 12.724], [2.863, 0.898, 15.87], [2.849, 6.968, 17.205], [2.04, 9.787, 16.303], [7.527, 10.093, 16.229], [6.502, 8.434, 16.014], [9.844, 5.335, 16.971], [8.176, 4.839, 14.544], [9.138, 7.197, 18.874], [9.245, 6.032, 15.427], [1.813, 9.018, 14.665], [1.298, 4.67, 12.195], [5.145, 9.721, 15.451]]}, "run_times": ["melt and quench of 2 cells with the learned potential PET-MAD, 64 runs (170 atoms): 2,412 to 5,219 s each on 4 vCPUs (AMD EPYC, Intel Xeon).", "r²SCAN relaxation, 128 runs (170 atoms): 120 to 754 s each on 16 vCPUs (AMD EPYC, Intel Xeon).", "HSE06 single point, 4 runs (170 atoms): 473 to 785 s each on 16 vCPUs (AMD EPYC, Intel Xeon)."]}